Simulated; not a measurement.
{"formula": "ZrRuAs", "space_group": "P-62m", "property": "surface energy and work function", "of": {"face": "(1 0 -1 0)", "terminations": ["half a plane of Ru, with As at 0.51 Å beneath it as cut", "half a plane of Ru, with ZrRuAs at 1.39 Å beneath it as cut"]}, "method": {"name": "r²SCAN on a slab", "program": "dft", "known_error": "In our r²SCAN tests, work functions were 0.2 eV too low on average and up to 0.7 (37 faces of 16 crystals), and five elements' mean surface energies within 21% of measurement; compounds' are untested."}, "notes": ["The surface stress is rough: in our test on one face of a metal, it went from 0.8 to 1.9 N/m with the mesh and the thickness.", "The cut leaves half of one plane on each side, and a face that ends in a whole plane can have very different values.", "The cut breaks 19.3 Zr–Ru (2.97 to 3.10 Å), 11.6 Ru–As (2.54 Å), 11.6 Zr–As (2.76 to 2.79 Å), 7.7 Zr–Zr (3.42 Å) and 3.9 Ru–Ru (2.79 Å) bonds per nm², for the two new faces together.", "The slab's two sides differ, so its energy and stress are their means, and any pair of numbers is in the order of the terminations.", "The slab is bare and stoichiometric. A learned potential (PET-OMat) chose its cut and starting positions, from which r²SCAN relaxed it, with its middle held. A reconstruction may have been missed, and no other thickness was tried."], "caution": "The crystal's structure or ground state is in some doubt; see the notes after the results.", "structure": {"cell": {"a": 6.59, "c": 3.926}, "sites": [["Zr", "3f", 0.4182, 0, 0], ["Ru", "3g", 0.7559, 0, 0.5], ["As", "1a", 0, 0, 0], ["As", "2d", "1/3", "2/3", 0.5]], "relaxed_in": "r²SCAN", "starting_structure": "a calculated one from the Materials Project", "slab": {"atoms": 54, "thickness_A": 17.1, "surface_cell": {"a": 7.67, "b": 7.67, "gamma": 61.6}}}, "values": {"mean_surface_energy_J_per_m2": 1.9, "work_function_eV": [3.9, 4.29], "mean_tensile_surface_stress_averaged_over_directions_N_per_m": 3.3, "outer_atoms_move_out_from_slab_middle_A": [{"Ru": -0.27}, {"Ru": -0.33}]}, "ground_state": {"method": "r²SCAN", "program": "dft", "energy_above_hull_meV_per_atom": 7, "magnetic_order": "none"}, "notes_on_the_results": {"notes": ["Another cut of this face gives 1.94 J/m², as the mean of its two sides.", "The remaining notes are on the crystal's structure and ground state.", "The crystal lies 7 meV per atom above another structure of this formula, one built by analogy with a form of ZrRuP, in space group Pnma."]}, "run_times": {"this_property": ["The learned potential PET-OMat, first guess at the structure, which DFT may not use (9 atoms): 9 s on 4 vCPUs (AMD EPYC).", "The learned potential PET-OMat, screening and relaxations of candidate slabs, 3 runs (at most 112 atoms): from 27 s (1 face) to 5.1 min (11 faces) on 16 vCPUs, summing to 7.0 min.", "r²SCAN relaxation in a fixed cell, 4 runs (cell with vacuum): from 38 s (27 atoms, 36 k-points, 5 steps) to 2.8 min (54 atoms, 25 k-points, 9 steps) on 16 vCPUs (AMD EPYC), summing to 7.3 min.", "r²SCAN single point, 5 runs: from 27 s (27 atoms, 81 k-points, cell with vacuum) to 5.4 min (54 atoms, 64 k-points, cell with vacuum) on 16 vCPUs (AMD EPYC), summing to 10 min.", "r²SCAN single point, 3 runs (9 atoms): from 36 s (1,377 k-points) to 2.2 min (1,664 k-points) on 4 vCPUs (AMD EPYC), summing to 4.8 min.", "Together these used 6.8 vCPU-hours.", "These runs were for 4 cuts of its faces together."]}}